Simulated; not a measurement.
{"material": "CuPd(110) on BN(0001) (layered boron nitride structure)", "family": "metal films on covalent crystals", "design": {"metal": "CuPd(110)", "substrate": "hBN(0001)"}, "interface": "CuPd(110) on BN(0001) (layered boron nitride structure)", "metal_structure": "caesium chloride", "model": "A clean film on a clean face, at 0 K. It is strained to a common cell with at least six of its atoms to a layer, and never to a smaller one or a multiple of that, even where the two lattices match, so it usually meets the face at many different sites. The work of adhesion is the work to part them, or twice the metal's surface energy if that is less. The contact angle follows from it by the Young–Dupré equation.", "method": "r²SCAN+rVV10 with PAW at 450 eV, in the DFT code. The learned potential PET-MAD searched for the face's reconstruction and the film's placing, and DFT relaxed the lowest that it found, with the ceramic's lower half held and the film's outer layers rigid. There is no dipole correction. Each material's crystal and surface energy, and an insulator's band edges, were calculated once beforehand, and aren't among this design's timed runs.", "check_against_measurements": {"summary": "This method failed its check. The work of adhesion was compared with published wetting, mostly read at second hand. Nearly all is of liquid drops, whose works were divided by 0.78, the median ratio of the liquids' measured tensions to the calculated surface energies. On 27 pairs, changes were 0.65 J/m² off, where 0.45 was allowed and predicting none gives 0.61, and the values were 0.7 J/m² too high on average, perhaps because the measured faces were oxidised. Changes of metal on one crystal were 0.44 off, against 0.70, and changes of crystal 0.92, against 0.36. The angle was not scored, and the height and the barrier are unchecked. Only six of the listed crystals were compared, and no film of Sb, Bi or a compound.", "properties": {}}, "warnings": ["The film is perfectly ordered, and none of its elements is let gather at a face. Its contact angle is only formal."], "work_of_adhesion_J_per_m2": 0.59, "work_to_part_J_per_m2": 0.59, "work_to_part_before_sides_relax_J_per_m2": 0.61, "work_to_part_by_PET_MAD_J_per_m2": 0.22, "given_back_as_sides_relax_J_per_m2": {"film": 0.0, "ceramic": 0.01}, "contact_angle_degrees": 134, "metal_surface_energy_J_per_m2": 1.95, "ceramic_surface_energy_mean_of_both_faces_J_per_m2": 0.2, "first_layer_above_highest_ceramic_atom_angstrom": 2.95, "first_layer_to_nearest_ceramic_atom": {"Cu–B": {"least_angstrom": 3.06, "mean_angstrom": 3.15, "film_atoms": 5, "film_atoms_near_the_least": 5, "near_means_within_angstrom": 0.35}, "Cu–N": {"least_angstrom": 3.04, "mean_angstrom": 3.15, "film_atoms": 5, "film_atoms_near_the_least": 5, "near_means_within_angstrom": 0.35}, "Pd–B": {"least_angstrom": 3.02, "mean_angstrom": 3.1, "film_atoms": 5, "film_atoms_near_the_least": 5, "near_means_within_angstrom": 0.35}, "Pd–N": {"least_angstrom": 2.95, "mean_angstrom": 3.09, "film_atoms": 5, "film_atoms_near_the_least": 5, "near_means_within_angstrom": 0.35}}, "in_the_top_angstrom_of_a_cell_of_the_bare_face": "1 N and 1 B", "area_angstrom2": 65.0, "film_principal_strains": [0.0326, 0.0117], "angle_as_laid_between_film_shortest_in_plane_bond_and_face_shortest_repeat_degrees": 19.1, "k_mesh": [4, 3, 1], "electron_barrier_with_HSE06_edges_eV": 3.27, "ceramic_HSE06_gap_on_its_mesh_eV": 5.73, "barrier_range_over_the_middle_atoms_eV": 0.11, "barrier_definition": "The bulk's HSE06 conduction edge, lined up on the electrostatic potential at the slab's middle atoms, less the slab's r²SCAN+rVV10 Fermi level. The range is the span of those atoms' line-ups. That span is between single sites of a thin, relaxed slab, and isn't the mean's error. In 173 test designs the innermost atoms alone moved the mean by at most about 0.25 eV.", "bulk_HSE06_and_r2SCAN_edges_seconds_on_16_CPUs": 17, "crystals": ["CuPd is indexed in Pm-3m, with a = 2.966 Å, as DFT relaxed it. It started from the Crystallography Open Database's entry 9008813, which PET-MAD relaxed first."], "structure_relaxed_by_PET_MAD": {"cell_angstrom": [[-7.502, 0.0, 0.0], [2.501, -8.662, 0.0], [0.0, 0.0, 30.75]], "elements": ["B", "B", "B", "B", "B", "B", "B", "B", "B", "B", "B", "B", "N", "N", "N", "N", "N", "N", "N", "N", "N", "N", "N", "N", "B", "B", "B", "B", "B", "B", "B", "B", "B", "B", "B", "B", "N", "N", "N", "N", "N", "N", "N", "N", "N", "N", "N", "N", "B", "B", "B", "B", "B", "B", "B", "B", "B", "B", "B", "B", "N", "N", "N", "N", "N", "N", "N", "N", "N", "N", "N", "N", "B", "B", "B", "B", "B", "B", "B", "B", "B", "B", "B", "B", "N", "N", "N", "N", "N", "N", "N", "N", "N", "N", "N", "N", "Pd", "Pd", "Pd", "Pd", "Pd", "Cu", "Cu", "Cu", "Cu", "Cu", "Pd", "Pd", "Pd", "Pd", "Pd", "Cu", "Cu", "Cu", "Cu", "Cu", "Pd", "Pd", "Pd", "Pd", "Pd", "Cu", "Cu", "Cu", "Cu", "Cu", "Pd", "Pd", "Pd", "Pd", "Pd", "Cu", "Cu", "Cu", "Cu", "Cu"], "positions_angstrom": [[-2.49, -5.77, 5.502], [-3.741, -3.605, 5.502], [-4.991, -1.439, 5.502], [0.01, -5.77, 5.502], [-1.24, -3.605, 5.502], [-2.49, -1.439, 5.502], [-1.24, -7.936, 5.502], [-4.991, -5.77, 5.502], [-6.241, -3.605, 5.502], [0.01, -1.439, 5.502], [1.26, -7.936, 5.502], [-3.741, -7.936, 5.502], [-3.74, -5.048, 5.5], [-4.991, -2.883, 5.5], [-6.241, -0.718, 5.5], [-1.24, -5.048, 5.5], [-2.49, -2.883, 5.5], [-3.741, -0.718, 5.5], [-2.49, -7.214, 5.5], [1.26, -5.048, 5.5], [0.01, -2.883, 5.5], [-1.24, -0.718, 5.5], [0.01, -7.214, 5.5], [-4.991, -7.214, 5.5], [-3.751, -5.053, 8.813], [-5.001, -2.887, 8.813], [-6.251, -0.722, 8.813], [-1.25, -5.053, 8.813], [-2.5, -2.887, 8.813], [-3.751, -0.722, 8.813], [-2.5, -7.218, 8.813], [1.25, -5.053, 8.813], [0.0, -2.887, 8.813], [-1.25, -0.722, 8.813], [0.0, -7.218, 8.813], [-5.001, -7.218, 8.813], [-2.5, -5.775, 8.813], [-3.751, -3.609, 8.813], [-5.001, -1.444, 8.813], [0.0, -5.775, 8.813], [-1.25, -3.609, 8.813], [-2.5, -1.444, 8.813], [-1.25, -7.94, 8.813], [-5.001, -5.775, 8.813], [-6.251, -3.609, 8.813], [0.0, -1.444, 8.813], [1.25, -7.94, 8.813], [-3.751, -7.94, 8.813], [-2.505, -5.762, 12.34], [-3.755, -3.597, 12.34], [-5.005, -1.431, 12.34], [-0.004, -5.762, 12.339], [-1.254, -3.597, 12.339], [-2.504, -1.431, 12.341], [-1.254, -7.928, 12.34], [-5.005, -5.762, 12.338], [-6.255, -3.597, 12.337], [-0.004, -1.431, 12.338], [1.246, -7.928, 12.339], [-3.755, -7.928, 12.338], [-3.755, -5.04, 12.337], [-5.006, -2.875, 12.337], [-6.256, -0.709, 12.336], [-1.255, -5.04, 12.339], [-2.505, -2.875, 12.34], [-3.755, -0.709, 12.339], [-2.505, -7.206, 12.337], [1.246, -5.04, 12.338], [-0.004, -2.875, 12.336], [-1.255, -0.709, 12.339], [-0.004, -7.206, 12.339], [-5.006, -7.206, 12.336], [-3.754, -5.031, 15.907], [-5.002, -2.867, 15.9], [-6.253, -0.699, 15.901], [-1.252, -5.031, 15.903], [-2.502, -2.866, 15.899], [-3.752, -0.702, 15.906], [-2.501, -7.197, 15.908], [1.248, -5.032, 15.887], [-0.001, -2.866, 15.897], [-1.253, -0.7, 15.885], [-0.001, -7.197, 15.888], [-5.003, -7.198, 15.897], [-2.502, -5.752, 15.906], [-3.752, -3.588, 15.881], [-5.004, -1.423, 15.909], [-0.002, -5.754, 15.874], [-1.251, -3.588, 15.895], [-2.502, -1.422, 15.881], [-1.251, -7.919, 15.889], [-5.004, -5.753, 15.887], [-6.253, -3.588, 15.876], [-0.002, -1.421, 15.875], [1.248, -7.919, 15.873], [-3.751, -7.918, 15.885], [-10.432, -5.096, 19.023], [-5.444, -6.824, 19.023], [-2.928, -10.291, 19.023], [-7.938, -8.547, 19.039], [-7.946, -3.352, 19.019], [-5.44, -4.225, 19.054], [-7.934, -5.949, 19.029], [-5.431, -9.419, 19.039], [-2.949, -7.693, 19.034], [-7.942, -11.15, 19.038], [-4.172, -3.376, 21.09], [-6.684, -5.106, 21.091], [-4.175, -8.573, 21.091], [-9.18, -6.838, 21.081], [-6.678, -10.3, 21.086], [-4.18, -5.973, 21.07], [-6.671, -7.702, 21.08], [-4.175, -11.172, 21.068], [-9.179, -9.44, 21.078], [-9.178, -4.237, 21.074], [-10.426, -5.109, 23.153], [-5.425, -6.841, 23.153], [-2.924, -10.306, 23.153], [-7.925, -8.574, 23.153], [-7.925, -3.376, 23.153], [-5.425, -4.243, 23.153], [-7.925, -5.975, 23.153], [-5.425, -9.44, 23.153], [-2.924, -7.707, 23.153], [-7.925, -11.172, 23.153], [-4.174, -3.376, 25.25], [-6.675, -5.109, 25.25], [-4.174, -8.574, 25.25], [-9.175, -6.841, 25.25], [-6.675, -10.306, 25.25], [-4.174, -5.975, 25.25], [-6.675, -7.707, 25.25], [-4.174, -11.172, 25.25], [-9.175, -9.44, 25.25], [-9.175, -4.243, 25.25]]}, "structure_relaxed_by_DFT": {"cell_angstrom": [[-7.502, 0.0, 0.0], [2.501, -8.662, 0.0], [0.0, 0.0, 30.75]], "elements": ["B", "B", "B", "B", "B", "B", "B", "B", "B", "B", "B", "B", "N", "N", "N", "N", "N", "N", "N", "N", "N", "N", "N", "N", "B", "B", "B", "B", "B", "B", "B", "B", "B", "B", "B", "B", "N", "N", "N", "N", "N", "N", "N", "N", "N", "N", "N", "N", "B", "B", "B", "B", "B", "B", "B", "B", "B", "B", "B", "B", "N", "N", "N", "N", "N", "N", "N", "N", "N", "N", "N", "N", "B", "B", "B", "B", "B", "B", "B", "B", "B", "B", "B", "B", "N", "N", "N", "N", "N", "N", "N", "N", "N", "N", "N", "N", "Pd", "Pd", "Pd", "Pd", "Pd", "Cu", "Cu", "Cu", "Cu", "Cu", "Pd", "Pd", "Pd", "Pd", "Pd", "Cu", "Cu", "Cu", "Cu", "Cu", "Pd", "Pd", "Pd", "Pd", "Pd", "Cu", "Cu", "Cu", "Cu", "Cu", "Pd", "Pd", "Pd", "Pd", "Pd", "Cu", "Cu", "Cu", "Cu", "Cu"], "positions_angstrom": [[-2.49, -5.77, 5.502], [-3.741, -3.605, 5.502], [-4.991, -1.439, 5.502], [0.01, -5.77, 5.502], [-1.24, -3.605, 5.502], [-2.49, -1.439, 5.502], [-1.24, -7.936, 5.502], [-4.991, -5.77, 5.502], [-6.241, -3.605, 5.502], [0.01, -1.439, 5.502], [1.26, -7.936, 5.502], [-3.741, -7.936, 5.502], [-3.74, -5.048, 5.5], [-4.991, -2.883, 5.5], [-6.241, -0.718, 5.5], [-1.24, -5.048, 5.5], [-2.49, -2.883, 5.5], [-3.741, -0.718, 5.5], [-2.49, -7.214, 5.5], [1.26, -5.048, 5.5], [0.01, -2.883, 5.5], [-1.24, -0.718, 5.5], [0.01, -7.214, 5.5], [-4.991, -7.214, 5.5], [-3.751, -5.053, 8.813], [-5.001, -2.887, 8.813], [-6.251, -0.722, 8.813], [-1.25, -5.053, 8.813], [-2.5, -2.887, 8.813], [-3.751, -0.722, 8.813], [-2.5, -7.218, 8.813], [1.25, -5.053, 8.813], [0.0, -2.887, 8.813], [-1.25, -0.722, 8.813], [0.0, -7.218, 8.813], [-5.001, -7.218, 8.813], [-2.5, -5.775, 8.813], [-3.751, -3.609, 8.813], [-5.001, -1.444, 8.813], [0.0, -5.775, 8.813], [-1.25, -3.609, 8.813], [-2.5, -1.444, 8.813], [-1.25, -7.94, 8.813], [-5.001, -5.775, 8.813], [-6.251, -3.609, 8.813], [0.0, -1.444, 8.813], [1.25, -7.94, 8.813], [-3.751, -7.94, 8.813], [-2.503, -5.765, 12.202], [-3.753, -3.599, 12.203], [-5.004, -1.434, 12.203], [-0.002, -5.765, 12.202], [-1.253, -3.599, 12.202], [-2.503, -1.434, 12.202], [-1.253, -7.93, 12.203], [-5.004, -5.765, 12.202], [-6.254, -3.599, 12.202], [-0.002, -1.434, 12.202], [1.248, -7.93, 12.202], [-3.753, -7.93, 12.202], [-3.753, -5.043, 12.203], [-5.004, -2.877, 12.204], [-6.254, -0.712, 12.204], [-1.253, -5.043, 12.204], [-2.503, -2.878, 12.202], [-3.753, -0.712, 12.204], [-2.503, -7.208, 12.204], [1.248, -5.043, 12.203], [-0.002, -2.878, 12.203], [-1.253, -0.712, 12.202], [-0.003, -7.208, 12.203], [-5.004, -7.208, 12.202], [-3.765, -5.038, 15.564], [-5.013, -2.876, 15.564], [-6.265, -0.706, 15.573], [-1.262, -5.039, 15.567], [-2.513, -2.873, 15.546], [-3.762, -0.709, 15.573], [-2.512, -7.205, 15.565], [1.237, -5.04, 15.544], [-0.011, -2.873, 15.565], [-1.264, -0.708, 15.537], [-0.012, -7.206, 15.55], [-5.013, -7.205, 15.556], [-2.513, -5.76, 15.567], [-3.763, -3.595, 15.531], [-5.015, -1.431, 15.591], [-0.013, -5.762, 15.541], [-1.262, -3.595, 15.554], [-2.513, -1.431, 15.528], [-1.262, -7.927, 15.551], [-5.015, -5.761, 15.542], [-6.263, -3.598, 15.541], [-0.014, -1.428, 15.544], [1.238, -7.927, 15.527], [-3.761, -7.926, 15.548], [-10.42, -5.117, 18.517], [-5.418, -6.842, 18.531], [-2.906, -10.306, 18.502], [-7.919, -8.565, 18.533], [-7.925, -3.372, 18.522], [-5.425, -4.245, 18.563], [-7.909, -5.967, 18.549], [-5.413, -9.442, 18.555], [-2.924, -7.711, 18.558], [-7.913, -11.17, 18.563], [-4.174, -3.368, 20.583], [-6.68, -5.096, 20.588], [-4.175, -8.565, 20.586], [-9.172, -6.83, 20.579], [-6.672, -10.292, 20.586], [-4.173, -5.962, 20.566], [-6.674, -7.695, 20.569], [-4.168, -11.158, 20.552], [-9.181, -9.432, 20.563], [-9.181, -4.23, 20.563], [-10.422, -5.103, 22.626], [-5.421, -6.835, 22.626], [-2.921, -10.3, 22.626], [-7.922, -8.567, 22.626], [-7.922, -3.37, 22.626], [-5.421, -4.236, 22.626], [-7.922, -5.969, 22.626], [-5.421, -9.434, 22.626], [-2.921, -7.701, 22.626], [-7.922, -11.166, 22.626], [-4.171, -3.37, 24.723], [-6.672, -5.103, 24.723], [-4.171, -8.568, 24.723], [-9.172, -6.835, 24.723], [-6.672, -10.3, 24.723], [-4.171, -5.969, 24.723], [-6.672, -7.701, 24.723], [-4.171, -11.166, 24.723], [-9.172, -9.434, 24.723], [-9.172, -4.236, 24.723]]}, "notes_on_the_results": {"warnings": ["The ceramic's top, from which the height is taken, is at its highest N, and 0.20 Å above the bare face's. Of the atoms in its outer 1 Å, 12 of 12 N have risen by 0.14 to 0.20 Å and 12 of 12 B have risen by 0.15 to 0.19 Å.", "The ceramic itself would cleave for less than the work of adhesion, at 0.40 J/m²."]}, "run_times": ["search of a film's placings with PET-MAD (136 atoms): 92 s on 16 vCPUs (Intel Xeon).", "r²SCAN+rVV10 relaxation of a slab, 5 runs (40 to 136 atoms): 52 to 720 s each on 16 vCPUs (Intel Xeon).", "r²SCAN+rVV10 levels of a slab (136 atoms): 183 s on 16 vCPUs (Intel Xeon)."]}